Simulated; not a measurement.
{"formula": "Fr4AmO4", "space_group": "C2/m", "property": "relaxed structure and formation energy", "method": {"name": "r²SCAN+rVV10", "program": "dft", "known_error": "On compounds of Pa to Cm in our tests, with or without rVV10, it missed over 50 measured formation enthalpies by 0.07 to 0.08 eV per atom and 147 volumes by 2.2% on average."}, "notes": ["DFT took every step of the relaxation. No distortion of lower symmetry was looked for, except any that an order of spins or orbitals brings, so the crystal may be unstable against one.", "The values with spin–orbit coupling rest on a further run, with no atom moved and the spins started along c. All the others leave it out. With Pa to Cm we haven't tested the coupling's effect on the formation energy against measurement, and it can differ much between functionals and between programs.", "The hull is built from a list of measured and predicted phases of these elements, in the same method. Most of those were relaxed by a learned potential and then loosely by DFT, which in a few left the potential's cell as it was.", "The density takes Am's mass number as 243.", "A label such as Fr1 counts that element's sites, in the structure's order.", "Our list of phases has no other structure of this formula, so none was compared.", "Nearly all the compounds of Am and Fr from which the hull is built are copies of like elements' compounds, so a missing competing phase is likelier than usual.", "A partly filled 5f shell has several states in r²SCAN, and a calculation can end in one that is up to 0.1 eV per atom above the lowest, with another gap and another ranking of the magnetic orders. In our tests against measurement, r²SCAN bound trivalent americium too weakly, by about 0.8 eV for each Am atom, and tetravalent by 0.4. So it can make americium divalent where it really isn't.", "The moments on americium are the spins alone, without the orbital moment. In trivalent americium, the usual kind, the orbital moment cancels the spin, so americium may really have no moment.", "Francium and americium have no stable isotopes, so this crystal is radioactive.", "r²SCAN+rVV10 can choose the wrong magnetic order, or give one to a crystal that really has none."], "caution": "Some of these results are doubtful; see the notes after them.", "structure": {"cell": {"a": 13.921, "b": 3.796, "c": 10.24, "beta": 121.19}, "sites": [["Fr", "4i", 0.2079, 0, 0.8062], ["Fr", "4i", 0.4051, 0, 0.6187], ["Am", "2a", 0, 0, 0], ["O", "4i", 0.1452, 0, 0.2272], ["O", "4i", 0.4304, 0, 0.0634]], "relaxed_in": "r²SCAN+rVV10", "before_relaxation": {"source": "a guess, made by putting other elements into another crystal's structure, with its cell estimated from like compounds, by learned potentials and a fit to DFT's volumes", "space_group": "C2/m", "cell": {"a": 13.967, "b": 3.789, "c": 10.592, "beta": 120.23}, "sites": [["Fr", "4i", 0.2082, 0, 0.8151], ["Fr", "4i", 0.4032, 0, 0.6297], ["Am", "2a", 0, 0, 0], ["O", "4i", 0.1479, 0, 0.2234], ["O", "4i", 0.4286, 0, 0.0672]]}}, "values": {"formation_energy_eV_per_atom": -1.875, "energy_above_hull_meV_per_atom": 0, "band_gap_eV": 0.36, "gap_is_direct": false, "least_direct_gap_eV": 0.58, "density_g_per_cm3": 8.6, "volume_Å3_per_atom": 25.72, "magnetic_order": "ferromagnetic", "kind_of_order_is_decided_in_this_method": false, "net_moment_μB_per_formula_unit": 5.0, "formation_energy_with_spin_orbit_eV_per_atom": -1.93, "band_gap_with_spin_orbit_eV": 0.42, "dimensions_of_bonding": 3, "is_polar": false, "nearest_neighbours_Å": {"Am–O": 2.15, "Fr–O": 2.78}, "neighbours": {"Fr1": "5 O (1 at 2.84, 2 at 2.94 and 2 at 3.43 Å)", "Fr2": "4 O (2 at 2.78, 1 at 2.85 and 1 at 3.76 Å) [FrO₄, all to one side, with angles of 69, 86, 103 and 168°; 1 more O at 4.38 Å]", "Am": "6 O (2 at 2.15 and 4 at 2.37 Å) [AmO₆ octahedron, uneven bonds, angles 74 to 106°]", "O1": "1 Am at 2.15 Å and 5 Fr (2 at 2.78, 2 at 2.94 and 1 at 3.76 Å)", "O2": "2 Am at 2.37 Å (106° apart) and 4 Fr (1 at 2.84, 1 at 2.85 and 2 at 3.43 Å)"}, "shortest_distances_of_other_pairs_Å": {"Fr–Fr": 3.8, "Am–Am": 3.8, "Fr–Am": 3.9}, "lowest_mixture_of_other_formulas": [{"formula": "Fr2AmO3", "space_group": "Cmc2_1", "share_of_atoms": 0.667, "formation_energy_eV_per_atom": -2.209, "structure_is_by_analogy": true}, {"formula": "Fr2O", "space_group": "R-3m", "share_of_atoms": 0.333, "formation_energy_eV_per_atom": -1.147, "structure_is_by_analogy": true}], "energy_above_that_mixture_meV_per_atom": -20}, "notes_on_the_results": {"notes": ["Through its 6 O, Am shares edges with 2 Am. That count leaves out Fr.", "The strongest bonds, judged by their lengths, form a three-dimensional network, which would be layers without the Fr–O bonds of 3.76 Å or more.", "The formation energy is relative to bcc Fr (a calculated form, as the solid has never been made), double hcp Am (antiferromagnetic in r²SCAN+rVV10, unlike the real metal) and O₂ molecules.", "The relaxed crystal is itself among the listed phases, one built by analogy with a form of Cs₄CeO₄.", "The magnetic order is undecided, since the lowest states are too close to rank with confidence.", "The band gap is indirect, from the zone-boundary point k = (0, 0, 0.5) to a point near k = (0, 0.47, 0). Both edges of the gap belong to the majority spin. The least direct gap within one spin lies at Γ. r²SCAN puts the filled 5f levels of americium too high and the empty ones too low, so the real gap may be much wider than r²SCAN's, as it was by 1.5 to 2 eV in our tests of three dioxides. Here k is in the reciprocal axes of the conventional cell.", "Spin–orbit coupling changes the gap by at most a third, and on average narrows the direct gaps by under a third of the least one, so the bands are taken not to be inverted by it."]}, "run_times": {"relaxation_and_ground_state": ["r²SCAN+rVV10 single point (9 atoms, 48 k-points, spin-polarised): 1.9 min on 4 vCPUs (Intel Xeon).", "r²SCAN+rVV10 single point, 13 runs (spin-polarised): from 9 s (9 atoms, 108 k-points, light settings) to 76 s (9 atoms, 180 k-points) on 16 vCPUs, summing to 6.6 min.", "r²SCAN+rVV10 relaxation (9 atoms, 108 k-points, spin-polarised, 10 steps): 4.9 min on 16 vCPUs (Intel Xeon).", "r²SCAN+rVV10 single point with band energies, 3 runs (9 atoms, spin-polarised): from 16 s (54 k-points, bands at 17 k-points) to 63 s (240 k-points, bands at 158 k-points) on 16 vCPUs, summing to 2.1 min.", "r²SCAN+rVV10+SOC single point with band energies, 2 runs (9 atoms, 54 k-points): 2.8 min (bands at 17 k-points) and 5.7 min (with a search for the band edges over many further k-points) on 16 vCPUs (Intel Xeon).", "Together these used 6.0 vCPU-hours."]}}